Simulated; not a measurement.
{"formula": "Cu", "space_group": "Fm-3m", "property": "relaxed structure and ground state", "method": {"name": "AM05", "program": "VASP 6.6.1", "in_general": "The crystal is relaxed with density functional theory in VASP, a plane-wave PAW code, using AM05, a GGA functional, with spin. DFT starts from a learned potential's guess (PET-MAD or PET-OMat) where that lies near the starting structure, and from the starting structure too where the guess goes far. A few collinear magnetic orders are tried wherever a moment survives, and the relaxation keeps the starting symmetry unless such an order lowers it. All this is at 0 K, for perfectly ordered crystals, without zero-point energy, spin–orbit coupling, a Hubbard U or long-range dispersion forces. VASP gives the energies, forces and stresses, and our own optimiser moves the atoms and the cell, with the stress corrected for the finite cutoff."}, "structure": {"cell": {"a": 3.564}, "sites": [["Cu", "4a", 0, 0, 0]], "relaxed_in": "AM05", "starting_structure": "a measured one from the Crystallography Open Database", "before_relaxation": {"space_group": "Fm-3m", "cell": {"a": 3.613}, "sites": [["Cu", "4a", 0, 0, 0]]}}, "values": {"volume_Å3_per_atom": 11.31, "density_g_per_cm3": 9.33, "formation_energy_eV_per_atom": 0.0, "band_gap_eV": 0.0, "magnetic_order": "none"}, "measured": ["Measured at 293 K: a = 3.613 Å (Suh et al., Journal of Materials Science, 1988; COD 9013014). The relaxed volume is 4.0% smaller."], "notes_on_the_results": {"notes": ["Relaxed Cu: space group Fm-3m, 1 atom in the primitive cell, 11.31 Å³ per atom, 9.33 g/cm³", "Neighbours: Cu has 12 Cu at 2.52 Å [cuboctahedron].", "Formation energy: 0.000 eV per atom, from fcc Cu (space group Fm-3m).", "Magnetism: no moments. No lower state came from starting with parallel spins.", "Band gap (AM05): none, so it is a metal. The density of states at the Fermi level, averaged over about 0.1 eV, is 0.30 per eV per atom."]}, "run_times": {"this_calculation": ["VASP, AM05 single point, 3 runs (1 atom, light settings): from 4 s (15×15×15 k-mesh) to 7 s (15×15×15 k-mesh, spin-polarised) on 16 vCPUs, summing to 17 s.", "The learned potential PET-OMat, finite-difference Hessian to precondition DFT's relaxation, 2 runs (1 atom): 11 to 13 s each on 4 vCPUs (AMD EPYC).", "VASP, AM05 relaxation, 2 runs (1 atom, 3 steps): 15 s (21×21×21 k-mesh) and 23 s (16×16×16 k-mesh) on 16 vCPUs.", "VASP, AM05 single point with band energies (1 atom, 16×16×16 k-mesh, bands at 298 k-points): 10 s on 16 vCPUs (Intel Xeon).", "Together these used 19 vCPU-minutes."]}}